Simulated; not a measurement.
{"formula": "AgCuP2S6", "space_group": "C2/c", "property": "electric field gradients and quadrupole couplings", "method": {"name": "r²SCAN", "program": "dft", "known_error": "In our tests on 74 crystals, 83 quadrupole couplings of various elements lay typically 10% from the measured ones, and within 25% four times in five, though small ones can be far off."}, "notes": ["The gradients are for atoms at rest. Vzz is the tensor's principal value of largest size. A coupling is the size of eQVzz/h, for the isotope's tabulated quadrupole moment Q (Stone, IAEA, INDC(NDS)-0833, 2021). A site's number counts its element's sites in the structure's order.", "The remaining notes are on the crystal's structure and ground state.", "r²SCAN puts Cu's and Ag's filled d levels too high, so such a compound's gap is typically 0.6 to 1.1 eV too narrow, and can close."], "structure": {"cell": {"a": 12.747, "b": 12.414, "c": 5.905, "beta": 115.13}, "sites": [["Ag", "4e", 0, 0.2216, 0.25], ["Cu", "4e", 0, 0.7763, 0.25], ["P", "8f", 0.2232, 0.4172, 0.2381], ["S", "8f", 0.1054, 0.0808, 0.6302], ["S", "8f", 0.1512, 0.2711, 0.1089], ["S", "8f", 0.149, 0.4473, 0.5004]], "relaxed_in": "r²SCAN", "starting_structure": "a calculated one from the Alexandria database"}, "values": {"sites": {"Ag": {"Vzz_1e21_V_per_m2": -7.46, "asymmetry": 0.37}, "Cu": {"Vzz_1e21_V_per_m2": -2.47, "asymmetry": 0.13, "Vzz_axis": "at 25° to its shortest bond (to S)", "isotope": "63Cu", "quadrupole_coupling_size_MHz": 13.1, "highest_NQR_line_MHz": 6.58}, "P": {"Vzz_1e21_V_per_m2": -3.45, "asymmetry": 0.61}, "S1": {"Vzz_1e21_V_per_m2": 18.8, "asymmetry": 0.06, "isotope": "33S", "quadrupole_coupling_size_MHz": 31.6, "highest_NQR_line_MHz": 15.8}, "S2": {"Vzz_1e21_V_per_m2": 18.4, "asymmetry": 0.16, "isotope": "33S", "quadrupole_coupling_size_MHz": 30.9, "highest_NQR_line_MHz": 15.5}, "S3": {"Vzz_1e21_V_per_m2": -21.0, "asymmetry": 0.67, "isotope": "33S", "quadrupole_coupling_size_MHz": 35.3, "highest_NQR_line_MHz": 18.9}}}, "ground_state": {"method": "r²SCAN", "program": "dft", "energy_above_hull_meV_per_atom": 88, "magnetic_order": "none"}, "notes_on_the_results": {"notes": ["By Löwdin's projections, Cu's d orbitals hold 9.80 electrons, and dxy + dx²−y² − (dxz + dyz)/2 − dz² is +0.06, with z along the axis of Vzz. These counts move charge from anions to cations, so they compare only between sites with like neighbours, and to about 0.03 electron. A positive imbalance makes Vzz more positive, but uneven p orbitals, which aren't counted, often outweigh it."]}, "run_times": {"this_property": ["r²SCAN single point with electric field gradients (20 atoms, 90 k-points): 6 s on 16 vCPUs (AMD EPYC).", "r²SCAN single point (20 atoms, 90 k-points): 16 s on 16 vCPUs (AMD EPYC).", "Together these used 5.9 vCPU-minutes."]}}